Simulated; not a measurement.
{"formula": "LaIrO4", "space_group": "P2_1/c", "property": "phonon spectrum", "method": {"name": "harmonic phonons by finite displacements in r²SCAN", "program": "Our DFT code for the forces and phonopy 4.13 for the dynamical matrices, with our own scripts for the force constants, their interpolation and the sums", "known_error": "In our tests of r²SCAN, 11 of 136 crystals with a measured structure had an imaginary mode, and in 7 crystals whose lowest mode was at 20i to 73i cm⁻¹, VASP's lay within 9 cm⁻¹ of it. Those tests had phonopy's usual interpolation, and not this one, which hasn't been tested against measurement. It's least sure for the softest sound waves, which it can make too stiff or too soft, above all in layers, chains or molecules."}, "notes": ["The force constants are from frozen waves at 8 distinct wavevectors, on a superlattice that is at least 11 Å across. The softest waves were calculated again with more k-points.", "The electrons are smeared by 0.15 eV, which weakens any anomaly that comes from the Fermi surface.", "The zone's boundary is listed only where a wave doubles the cell.", "The k-points can move a metal's low modes far: in our tests a denser mesh raised one by half in one metal, and made a large imaginary one real in another.", "The spectrum is that of this magnetic state, and weak moments that the real metal lacks could hide an instability.", "A negative frequency is an imaginary one.", "Wavevectors q are in the reciprocal axes of the conventional cell.", "The values leave out spin–orbit coupling.", "The remaining notes are on the crystal's structure and ground state.", "Without a U, r²SCAN can turn an insulating oxide or halide with moments into a metal.", "The magnetic orders were compared without spin–orbit coupling, which is strong on Ir, and can change which is lowest.", "r²SCAN can give a metal moments that are too large, or that the real one lacks, and can choose the wrong order."], "caution": "Some of these results are doubtful; see the notes after them.", "structure": {"cell": {"a": 7.6, "b": 5.599, "c": 7.652, "beta": 101.92}, "sites": [["La", "4e", 0.1662, 0.226, 0.4069], ["Ir", "4e", 0.335, 0.7299, 0.2046], ["O", "4e", 0.117, 0.5264, 0.1749], ["O", "4e", 0.1762, 0.5054, 0.6347], ["O", "4e", 0.3331, 0.6555, 0.9524], ["O", "4e", 0.4511, 0.0751, 0.7875]], "relaxed_in": "r²SCAN", "starting_structure": "a calculated one from the Alexandria database"}, "values": {"has_imaginary_modes": true, "most_imaginary_frequency_cm-1": -23, "most_imaginary_at": "q = (1/2, 0, 0)", "highest_frequency_cm-1": 692, "optical_frequencies_at_gamma_cm-1": [51, 61, 76, 85, 86, 89, 113, 114, 121, 123, 123, 125, 132, 143, 148, 149, 166, 167, 182, 187, 191, 219, 220, 222, 233, 235, 266, 270, 273, 273, 281, 283, 292, 297, 301, 304, 318, 325, 337, 339, 349, 350, 351, 375, 394, 399, 403, 411, 421, 422, 430, 462, 484, 504, 518, 535, 553, 566, 568, 570, 597, 611, 628, 633, 633, 634, 637, 669, 689], "frequencies_at_zone_boundary_cm-1": {"q = (1/2, 0, 0)": [-23, 47, 53, 59, 74, 80, 82, 87, 99, 107, 115, 117, 123, 125, 126, 133, 136, 141, 156, 160, 168, 189, 189, 194, 204, 229, 230, 232, 234, 249, 255, 273, 275, 275, 282, 302, 304, 308, 310, 312, 314, 321, 340, 342, 350, 362, 390, 391, 400, 412, 413, 420, 428, 433, 449, 477, 505, 512, 535, 549, 558, 574, 577, 590, 626, 626, 631, 634, 635, 638, 662, 692], "q = (0, 0, 1/2)": [43, 43, 67, 67, 70, 70, 78, 78, 112, 112, 119, 119, 134, 134, 135, 135, 142, 142, 152, 152, 166, 166, 186, 186, 221, 221, 233, 233, 252, 252, 259, 259, 287, 287, 289, 289, 308, 308, 312, 312, 325, 325, 333, 333, 374, 374, 379, 379, 387, 387, 408, 408, 417, 417, 475, 475, 514, 514, 530, 530, 580, 580, 607, 607, 620, 620, 631, 631, 637, 637, 667, 667], "q = (1/2, 0, 1/2)": [46, 46, 73, 73, 78, 78, 92, 92, 98, 98, 121, 121, 125, 125, 131, 131, 148, 148, 161, 161, 166, 166, 185, 185, 223, 223, 227, 227, 248, 248, 261, 261, 282, 282, 291, 291, 304, 304, 320, 320, 323, 323, 330, 330, 368, 368, 382, 382, 399, 399, 401, 401, 426, 426, 466, 466, 511, 511, 527, 527, 594, 594, 599, 599, 622, 622, 628, 628, 637, 637, 669, 669], "q = (0, 1/2, 1/2)": [55, 55, 63, 63, 79, 79, 95, 95, 105, 105, 112, 112, 131, 131, 138, 138, 154, 154, 161, 161, 167, 167, 176, 176, 199, 199, 228, 228, 241, 241, 273, 273, 282, 282, 297, 297, 309, 309, 311, 311, 319, 319, 341, 341, 365, 365, 372, 372, 404, 404, 410, 410, 456, 456, 456, 456, 518, 518, 539, 539, 583, 583, 595, 595, 616, 616, 617, 617, 645, 645, 654, 654], "q = (1/2, 1/2, 1/2)": [56, 56, 67, 67, 85, 85, 97, 97, 107, 107, 114, 114, 129, 129, 138, 138, 154, 154, 159, 159, 168, 168, 171, 171, 216, 216, 225, 225, 243, 243, 272, 272, 284, 284, 292, 292, 304, 304, 308, 308, 326, 326, 328, 328, 368, 368, 373, 373, 408, 408, 409, 409, 450, 450, 452, 452, 519, 519, 536, 536, 587, 587, 595, 595, 622, 622, 623, 623, 637, 637, 658, 658], "q = (0, 1/2, 0)": [57, 57, 66, 66, 87, 87, 92, 92, 99, 99, 103, 103, 115, 115, 131, 131, 141, 141, 154, 154, 173, 173, 187, 187, 202, 202, 225, 225, 229, 229, 272, 272, 290, 290, 296, 296, 298, 298, 310, 310, 328, 328, 349, 349, 359, 359, 382, 382, 406, 406, 421, 421, 452, 452, 464, 464, 519, 519, 545, 545, 552, 552, 593, 593, 604, 604, 627, 627, 637, 637, 666, 666], "q = (1/2, 1/2, 0)": [61, 61, 66, 66, 87, 87, 94, 94, 95, 95, 98, 98, 125, 125, 132, 132, 135, 135, 156, 156, 175, 175, 189, 189, 209, 209, 222, 222, 233, 233, 268, 268, 286, 286, 297, 297, 302, 302, 316, 316, 327, 327, 336, 336, 364, 364, 381, 381, 406, 406, 421, 421, 444, 444, 458, 458, 515, 515, 548, 548, 555, 555, 596, 596, 608, 608, 629, 629, 631, 631, 670, 670]}, "dispersion_cm-1": {"(ζ, 0, 0)": {"ζ = 0": [0, 0, 0, 51, 61, 76, 85, 86, 89, 113, 114, 121, 123, 123, 125, 132, 143, 148, 149, 166, 167, 182, 187, 191, 219, 220, 222, 233, 235, 266, 270, 273, 273, 281, 283, 292, 297, 301, 305, 318, 325, 337, 339, 349, 350, 351, 375, 394, 399, 403, 411, 421, 422, 430, 462, 484, 504, 518, 535, 553, 566, 568, 570, 597, 611, 628, 633, 633, 634, 637, 669, 689], "ζ = 1/4*": [-16, 26, 47, 59, 62, 71, 82, 89, 92, 114, 115, 119, 122, 124, 130, 133, 138, 142, 151, 164, 167, 186, 188, 193, 209, 224, 228, 231, 235, 255, 265, 271, 277, 279, 283, 296, 302, 302, 307, 315, 319, 331, 339, 343, 350, 359, 382, 394, 398, 409, 412, 421, 424, 431, 456, 480, 505, 515, 535, 551, 560, 572, 575, 593, 618, 628, 630, 634, 635, 637, 666, 690], "ζ = 1/2": [-23, 47, 53, 59, 74, 80, 82, 87, 99, 107, 115, 117, 123, 125, 126, 133, 136, 141, 156, 160, 168, 189, 189, 194, 204, 229, 230, 232, 234, 249, 255, 273, 275, 275, 282, 302, 304, 308, 310, 312, 314, 321, 340, 342, 350, 362, 390, 391, 400, 412, 413, 420, 428, 433, 449, 477, 505, 512, 535, 549, 558, 574, 577, 590, 626, 626, 631, 634, 635, 638, 662, 692]}, "(0, ζ, 0)": {"ζ = 0": [0, 0, 0, 51, 61, 76, 85, 86, 89, 113, 114, 121, 123, 123, 125, 132, 143, 148, 149, 166, 167, 182, 187, 191, 219, 220, 222, 233, 235, 266, 270, 273, 273, 281, 283, 292, 297, 301, 305, 318, 325, 337, 339, 349, 350, 351, 375, 394, 399, 403, 411, 421, 422, 430, 462, 484, 504, 518, 535, 553, 566, 568, 570, 597, 611, 628, 633, 633, 634, 637, 669, 689], "ζ = 1/8*": [-8, 24, 41, 51, 61, 80, 86, 88, 89, 110, 113, 119, 122, 125, 125, 129, 138, 148, 148, 163, 171, 183, 189, 194, 212, 217, 226, 232, 235, 253, 268, 271, 280, 283, 289, 298, 298, 302, 303, 317, 323, 334, 340, 350, 352, 352, 377, 391, 399, 406, 415, 419, 428, 429, 463, 482, 506, 518, 535, 552, 565, 566, 573, 598, 611, 622, 631, 632, 634, 641, 667, 685], "ζ = 1/4*": [20, 46, 56, 61, 76, 83, 84, 92, 95, 105, 110, 111, 118, 122, 127, 131, 131, 146, 150, 158, 172, 185, 191, 196, 206, 209, 225, 230, 235, 237, 265, 273, 286, 287, 295, 299, 300, 302, 306, 315, 322, 330, 344, 349, 354, 356, 381, 386, 400, 407, 419, 425, 428, 440, 463, 477, 510, 518, 538, 550, 560, 561, 579, 600, 609, 612, 628, 630, 635, 644, 663, 676], "ζ = 1/2": [57, 57, 66, 66, 87, 87, 92, 92, 99, 99, 103, 103, 115, 115, 131, 131, 141, 141, 154, 154, 173, 173, 187, 187, 202, 202, 225, 225, 229, 229, 272, 272, 290, 290, 296, 296, 298, 298, 310, 310, 328, 328, 349, 349, 359, 359, 382, 382, 406, 406, 421, 421, 452, 452, 464, 464, 519, 519, 545, 545, 552, 552, 593, 593, 604, 604, 627, 627, 637, 637, 666, 666]}, "(0, 0, ζ)": {"ζ = 0": [0, 0, 0, 51, 61, 76, 85, 86, 89, 113, 114, 121, 123, 123, 125, 132, 143, 148, 149, 166, 167, 182, 187, 191, 219, 220, 222, 233, 235, 266, 270, 273, 273, 281, 283, 292, 297, 301, 305, 318, 325, 337, 339, 349, 350, 351, 375, 394, 399, 403, 411, 421, 422, 430, 462, 484, 504, 518, 535, 553, 566, 568, 570, 597, 611, 628, 633, 633, 634, 637, 669, 689], "ζ = 1/4*": [25, 35, 49, 64, 66, 74, 81, 84, 97, 101, 118, 121, 125, 126, 133, 141, 143, 146, 147, 155, 167, 180, 186, 191, 214, 224, 230, 231, 239, 263, 265, 268, 282, 284, 286, 295, 296, 303, 307, 316, 323, 332, 334, 345, 359, 360, 379, 390, 396, 398, 403, 417, 421, 423, 466, 481, 507, 521, 528, 543, 570, 579, 586, 599, 621, 626, 628, 632, 637, 638, 664, 681], "ζ = 1/2": [43, 43, 67, 67, 70, 70, 78, 78, 112, 112, 119, 119, 134, 134, 135, 135, 142, 142, 152, 152, 166, 166, 186, 186, 221, 221, 233, 233, 252, 252, 259, 259, 287, 287, 289, 289, 308, 308, 312, 312, 325, 325, 333, 333, 374, 374, 379, 379, 387, 387, 408, 408, 417, 417, 475, 475, 514, 514, 530, 530, 580, 580, 607, 607, 620, 620, 631, 631, 637, 637, 667, 667]}}, "density_of_states": {"bin_width_cm-1": 40, "percent_of_modes": [1, 6, 10, 10, 6, 7, 4, 11, 6, 5, 7, 4, 3, 3, 4, 9, 3, 0], "percent_imaginary": "<0.1"}, "mean_frequency_cm-1": null, "zero_point_energy_meV_per_atom": null, "vibrational_entropy_J_per_K_mol_atoms": null, "isochoric_heat_capacity_J_per_K_mol_atoms": null}, "ground_state": {"method": "r²SCAN", "program": "our DFT code", "energy_above_hull_meV_per_atom": 37, "magnetic_order": "antiferromagnetic", "kind_of_order_is_decided_in_this_method": false}, "notes_on_the_results": {"notes": ["For the interpolation, each force constant is shared among its pair's periodic images, with weights that fall as the seventh power of their distance, and the shares are then adjusted to meet Born and Huang's conditions of rotational invariance and zero stress. That leaves the modes at the superlattice's own wavevectors as they were calculated.", "There are imaginary modes at 1 of the 8 wavevectors that were calculated. The lowest calculated mode is 23i cm⁻¹ at q = (1/2, 0, 0). It has 49% of its kinetic energy on La, 36% on Ir and 15% on O. So in r²SCAN the crystal would distort at 0 K, but that functional can invent such a mode in a magnetic metal. In our test it gave a stable ferromagnet (hcp Co) a mode of about 250i cm⁻¹ in two codes, where PBEsol has a real one at 266 cm⁻¹.", "The sums over the modes don't count as values, since they need every mode to be real. With every imaginary mode taken as a real one of the same size, the sums over the zone give a mean frequency of 318 cm⁻¹, a zero-point energy of 59.1 meV per atom, and at 298 K an entropy of 22.5 and a heat capacity of 20.0 J/(K·mol of atoms). The lowest gap in the spectrum runs from 484 to 504 cm⁻¹.", "It's calculated as a metal, without LO–TO splitting, so if the real crystal has a gap, the top of each band of modes may be too low.", "The forces are those of its calculated antiferromagnetic order at 0 K.", "The dispersion's lines are in the reciprocal axes of the conventional cell, and run from Γ up to the wave that doubles the primitive cell. A point with * is interpolated, which is least sure for the lowest branches, and can make a real mode imaginary, or an imaginary one real.", "The remaining notes are on the crystal's structure and ground state.", "The magnetic order is undecided, since the lowest states are too close to rank with confidence.", "Spin–orbit coupling takes the ground state's density of states at the Fermi level from 0.25 to 0.34 per eV per atom.", "By the formula's charges, its Ir has four 5d electrons, and in an octahedron spin–orbit coupling usually leaves such an ion with no moment (J = 0). So the real crystal may well have no moments on Ir, and no order of them. In our tests K₂OsBr₆ and Ba₂YIrO₆ kept their moments even with the coupling, though both are really non-magnetic (Warzanowski et al., doi:10.1103/PhysRevB.108.125120, 2023; and Hammerath et al., arXiv:1707.06027, 2017)."]}, "run_times": {"this_property": ["Our DFT code, r²SCAN single point, 182 runs (spin-polarised): from 51 s (48 atoms, 64 k-points) to 8.8 min (96 atoms, 32 k-points) on 16 vCPUs, summing to 8.6 h.", "phonopy, phonon spectrum and thermal properties from given force constants (24 atoms): 3 s on 4 vCPUs (Intel Xeon).", "phonopy, phonon spectrum and thermal properties from given force constants (24 atoms): 10 s on 1 vCPU (Intel Xeon).", "phonopy, phonon density of states from given force constants (24 atoms): 3 s on 1 vCPU (Intel Xeon).", "phonopy, phonon dispersion from given force constants (24 atoms): 1 s on 1 vCPU (Intel Xeon).", "Together these used 138 vCPU-hours."]}}